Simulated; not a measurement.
{"material": "amorphous Sb₂₆Se₅₂S₂₂", "nominal_atomic_percent": {"S": 22.0, "Sb": 26.0, "Se": 52.0}, "how_its_cells_were_made": "A learned potential (a NEP) cooled 6 melts of about 100 atoms (starting temperature 1200 K) at 0.7 K/ps, under 0.3 GPa, and another, PET-MAD, annealed them. VASP, in r²SCAN+rVV10 without spin, then relaxed each glass's atoms and volume at 0 K. The melts were cooled under a load, which was chosen to bring six trial glasses near their measured densities. So fast a quench leaves more disorder than a real glass has, and the composition may really crystallise or unmix.", "cell": "Number 3 of 6. One cell's values scatter about the glass's.", "atoms_in_the_cell": {"S": 22, "Sb": 26, "Se": 52}, "structure": {"method": "A learned potential's quench, last relaxed in r²SCAN+rVV10 by our DFT code.", "cubic_cell_side_angstrom": 14.405, "positions_angstrom": {"S": [[5.48, 14.38, 5.71], [4.93, 10.07, 0.55], [9.43, 8.77, 8.97], [4.46, 14.31, 7.5], [10.02, 6.82, 2.57], [12.12, 2.0, 9.17], [4.49, 4.78, 5.79], [7.13, 7.59, 12.94], [5.43, 8.17, 5.7], [0.92, 3.98, 6.34], [12.39, 9.68, 2.01], [8.18, 13.71, 7.46], [9.52, 0.68, 6.67], [7.44, 13.83, 14.33], [11.84, 2.72, 5.57], [9.88, 0.58, 11.7], [2.68, 2.77, 3.45], [3.9, 14.01, 2.29], [13.39, 7.33, 8.99], [1.36, 13.31, 8.82], [1.75, 7.14, 11.22], [7.19, 4.45, 3.08]], "Sb": [[8.21, 9.69, 13.78], [6.69, 10.03, 6.78], [1.74, 6.33, 14.36], [13.58, 12.34, 3.15], [12.23, 10.27, 13.79], [0.11, 8.61, 2.33], [12.05, 13.66, 13.11], [6.03, 12.59, 12.71], [7.71, 1.31, 12.81], [4.7, 7.84, 12.89], [3.12, 2.8, 6.42], [10.64, 4.5, 4.25], [6.26, 5.0, 0.79], [0.57, 4.11, 3.87], [10.76, 8.12, 6.98], [2.36, 9.12, 9.8], [11.66, 13.76, 6.3], [5.35, 5.03, 8.09], [7.47, 7.06, 4.77], [2.68, 11.14, 0.42], [1.13, 5.83, 9.19], [3.92, 12.78, 4.47], [11.09, 2.7, 11.34], [12.45, 4.56, 7.08], [4.8, 9.25, 2.98], [1.72, 0.76, 2.37]], "Se": [[8.28, 2.89, 9.36], [0.89, 13.25, 12.1], [2.84, 2.25, 12.15], [2.01, 6.31, 3.98], [10.67, 12.14, 0.3], [10.45, 5.79, 0.78], [7.02, 7.99, 2.37], [10.4, 8.55, 13.0], [14.33, 2.17, 9.53], [2.02, 10.87, 2.85], [13.11, 2.2, 12.94], [0.59, 14.18, 4.51], [7.89, 11.13, 11.66], [7.1, 3.21, 7.31], [6.04, 11.42, 3.78], [12.72, 6.02, 12.39], [12.27, 11.9, 11.33], [5.28, 2.54, 0.55], [0.06, 12.95, 14.33], [8.71, 4.52, 14.19], [3.35, 6.26, 2.07], [1.12, 8.96, 14.19], [4.18, 10.74, 7.58], [8.07, 4.93, 10.48], [0.74, 0.82, 7.82], [9.44, 12.69, 8.96], [6.17, 2.8, 4.07], [14.27, 11.78, 8.4], [7.38, 8.13, 8.51], [11.95, 6.13, 10.17], [13.51, 10.39, 4.99], [12.74, 6.02, 4.84], [13.96, 6.08, 1.22], [7.16, 0.99, 2.89], [9.13, 9.04, 5.15], [11.21, 13.05, 3.88], [10.4, 1.8, 1.34], [9.93, 5.61, 7.07], [6.29, 4.31, 11.96], [9.4, 1.27, 3.45], [5.17, 12.59, 8.69], [6.23, 0.19, 11.04], [2.68, 7.4, 7.84], [2.98, 14.29, 12.25], [4.41, 5.59, 11.41], [11.82, 3.55, 1.84], [3.41, 3.52, 8.96], [4.66, 9.51, 10.91], [10.72, 11.56, 7.33], [3.03, 2.96, 14.37], [14.27, 4.23, 12.29], [0.84, 10.62, 6.51]]}}, "density": {"method": "The volume that VASP's r²SCAN+rVV10 gave after the learned potential's quench.", "known_error": "It was about 4% under the measured density in 32 chalcogenide glasses and films.", "g_per_cm3": 4.43}, "thermal_conductivity": {"method": "Calculated by the harmonic theory of Allen and Feldman, in r²SCAN+rVV10 without spin, by our plane-wave PAW DFT code. That relaxed the cell's atoms again at its volume, to 0.003 eV/Å, and found its force constants by perturbation theory, at 300 eV and Γ. They were interpolated to 4×4×4 wavevectors, with the long-ranged forces of the Born charges. A mode's diffusivity sums its couplings to the others by the heat flux, and we gave that sum's delta function a Gaussian's standard deviation of 0.38 meV, which is four spacings of the lower half of the modes. The modes have Bose–Einstein statistics, and the structure is frozen at every temperature. Anharmonicity, the long free paths of sound waves, any electrons' heat and a film's interfaces are left out.", "known_error": "It usually reads low, and it failed its check on changes. For about 35 chalcogenide glasses and films at room temperature, it gave a median of about 0.75 of the measured value, and 0.6 to 1.15 for eight in ten. Most bulk selenides read about 0.7, as did Ge₂Sb₂Te₅, the best-measured film, while one laboratory's films and two Te-rich glasses mostly read high. It followed the changes among bulk Ge–Ga–Se glasses, but among like tellurides it did worse than assuming none. Other temperatures are unchecked, and many such glasses soften or crystallise below 600 K.", "at_300_k_w_per_m_k": 0.144, "along_x_y_and_z_at_300_k_w_per_m_k": [0.16, 0.141, 0.13], "by_temperature_w_per_m_k": {"100 K": 0.131, "150 K": 0.138, "200 K": 0.141, "250 K": 0.143, "300 K": 0.144, "400 K": 0.145, "500 K": 0.145, "600 K": 0.145}}, "run_times": ["r²SCAN+rVV10 relaxation, perturbation theory with a field and Allen–Feldman sums in our DFT code (100 atoms): 1,007 s on 16 vCPUs (AMD EPYC)."]}